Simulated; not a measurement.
{"formula": "Ba2Pd(AsO4)2", "space_group": "C2/m", "property": "Seebeck coefficient against doping and temperature", "of": {"carriers": "holes"}, "method": {"name": "Boltzmann equation at a constant relaxation time, on r²SCAN's bands with spin–orbit coupling", "program": "The DFT code and BoltzTraP2 26.3.1", "known_error": "In our only tests with gaps over 1 eV in r²SCAN, on three oxides and TiCoSb, whose gaps reach 2.2 eV, it fell short of all 14 measured coefficients, typically by a third."}, "notes": ["BoltzTraP2 interpolated the bands from 194 k-points that symmetry leaves distinct, and misses further points near the edges by about 1 meV.", "Each mass is that of one parabolic band with as many holes and the same conductivity or Seebeck coefficient.", "While one sign of carrier conducts, the coefficient depends on how the relaxation time changes with energy, and not on its length. The second set of values has scattering in proportion to the density of states, which in doped crystals missed measurements by more, nearly always falling short, and sometimes had the wrong sign.", "The highest power factor is sought among the dopings of 10¹⁷ to 10²¹ per cm³ that give the coefficient the carriers' own sign, and leave the Fermi level within 0.5 eV of the gap.", "Doping only moves the Fermi level in the static crystal's bands, which is crude at 10²¹ per cm³. Phonon drag and polarons are left out, and whether the crystal can be so doped or so heated isn't calculated.", "The remaining notes are on the crystal's structure and ground state.", "In our tests on compounds of Rh, Ir, Pd, Pt or Au with oxygen or a halogen, the gap in r²SCAN was typically 30 to 50% narrower than HSE06's, which may itself be too wide."], "caution": "Some of these results are doubtful; see the notes after them.", "values": {"net_doping_per_cm3": [1e+18, 1e+19, 1e+20, 1e+21], "seebeck_coefficient_microvolt_per_K": {"300 K": [760, 562, 362, 156], "600 K": [784, 586, 387, 182], "900 K": [798, 599, 400, 197]}, "seebeck_coefficient_with_scattering_by_density_of_states_microvolt_per_K": {"300 K": [790, 592, 393, 185], "600 K": [798, 600, 400, 192], "900 K": [801, 603, 404, 197]}, "seebeck_coefficient_by_axis_microvolt_per_K": {"best conducting": {"300 K": [761, 563, 364, 156], "600 K": [784, 586, 387, 182], "900 K": [797, 599, 400, 196]}, "second": {"300 K": [746, 548, 349, 149], "600 K": [790, 591, 393, 192], "900 K": [811, 612, 414, 213]}, "third": {"300 K": [683, 484, 284, 75], "600 K": [756, 558, 361, 174], "900 K": [816, 618, 421, 231]}}, "conductivity_over_relaxation_time_1e18_per_ohm_m_s": {"300 K": [0.0041, 0.041, 0.41, 4.0], "600 K": [0.0035, 0.035, 0.35, 3.3], "900 K": [0.0027, 0.027, 0.27, 2.5]}, "conductivity_over_relaxation_time_by_axis_1e18_per_ohm_m_s": {"best conducting": {"300 K": [0.012, 0.12, 1.2, 11], "600 K": [0.01, 0.1, 1.0, 9.5], "900 K": [0.0078, 0.078, 0.78, 7.3]}, "second": {"300 K": [0.0004, 0.004, 0.039, 0.36], "600 K": [0.00033, 0.0033, 0.032, 0.31], "900 K": [0.00027, 0.0027, 0.026, 0.25]}, "third": {"300 K": [9.2e-05, 0.00092, 0.0088, 0.058], "600 K": [4.9e-05, 0.00049, 0.0048, 0.039], "900 K": [3.7e-05, 0.00037, 0.0037, 0.034]}}, "fermi_level_below_the_valence_band_top_eV": {"300 K": [-0.18, -0.12, -0.06, 0.01], "600 K": [-0.4, -0.28, -0.16, -0.02], "900 K": [-0.62, -0.45, -0.27, -0.07]}, "conductivity_mass_in_electron_masses": {"300 K": [6.9, 6.9, 6.9, 7.1], "600 K": [8.1, 8.1, 8.1, 8.6], "900 K": [10, 10, 10, 11]}, "seebeck_mass_in_electron_masses": {"300 K": [7.9, 7.9, 7.8, 6.5], "600 K": [4.8, 4.8, 4.7, 4.1], "900 K": [3.5, 3.5, 3.5, 3.1]}, "highest_power_factor_over_relaxation_time_1e10_W_per_m_K2_s": {"300 K": 10, "600 K": 11, "900 K": 9.7}, "doping_at_that_power_factor_per_cm3": {"300 K": 7e+20, "600 K": 9e+20, "900 K": 1e+21}, "seebeck_coefficient_at_that_power_factor_microvolt_per_K": {"300 K": 188, "600 K": 196, "900 K": 200}, "gap_of_these_bands_eV": 1.98}, "structure": {"cell": {"a": 12.477, "b": 5.365, "c": 7.104, "beta": 106.21}, "sites": [["Ba", "4i", 0.3284, 0, 0.2849], ["Pd", "2a", 0, 0, 0], ["As", "4i", 0.3644, 0, 0.7946], ["O", "4i", 0.2336, 0, 0.6441], ["O", "4i", 0.4567, 0, 0.6657], ["O", "8j", 0.1268, 0.2488, 0.0512]], "relaxed_in": "r²SCAN", "starting_structure": "a calculated one, made by putting other elements into a structure from the Materials Project or the Crystallography Open Database and relaxing it with the learned potential PET-OMat"}, "ground_state": {"method": "r²SCAN", "program": "dft", "energy_above_hull_meV_per_atom": 13, "magnetic_order": "none"}, "notes_on_the_results": {"notes": ["The holes are so heavy that they may hop rather than move in bands, which the calculation assumes.", "The bands have a gap of 1.98 eV, against a gap of 2.00 eV without spin–orbit coupling.", "Within 0.3 eV of their top, the valence bands have maxima at the zone-boundary point k = (0.5, 0.5, 0) (one valley) and at the zone-boundary point k = (0.5, 0.5, −0.5) (one valley, 0.20 eV lower). Here k is in the reciprocal axes of the conventional cell. Valleys with a barrier of under 15 meV between them count as one.", "The values without an axis are for grains of all orientations side by side. In so low a symmetry the axes are the conductivity's principal ones, which are found anew at each doping and temperature. It can conduct under 5% as well along the second and along the third as it does at best, so the coefficient there is of little use."]}, "run_times": {"this_property": ["r²SCAN+SOC single point with band energies (13 atoms, 48 k-points, bands at 57 k-points): 67 s on 4 vCPUs (Intel Xeon Platinum 8375C).", "r²SCAN+SOC single point with band energies (13 atoms, 48 k-points, bands at 157 k-points): 68 s on 16 vCPUs (Intel Xeon Platinum 8275CL).", "BoltzTraP2, band interpolation and Boltzmann transport (13 atoms, 5 bands, 194 irreducible k-points): 3 s on 4 vCPUs (AMD EPYC).", "BoltzTraP2, band interpolation and search for valleys (13 atoms, 5 bands, 194 irreducible k-points): 2 s on 4 vCPUs (AMD EPYC).", "Together these used 23 vCPU-minutes."]}}